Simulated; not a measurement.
{"formula": "Cs2CO3", "space_group": "P2_1/c", "property": "relaxed structure and ground state", "method": {"name": "r²SCAN", "program": "ABINIT 10.8.3", "in_general": "The crystal is relaxed with density functional theory in ABINIT, a plane-wave PAW code, using r²SCAN, a meta-GGA functional, with spin. DFT starts from a learned potential's guess (PET-MAD or PET-OMat) where that lies near the starting structure, and from the starting structure too where the guess goes far. A few collinear magnetic orders are tried wherever a moment survives, and the relaxation keeps the starting symmetry unless such an order lowers it. All this is at 0 K, for perfectly ordered crystals, without zero-point energy, spin–orbit coupling, a Hubbard U or long-range dispersion forces. ABINIT's PAW files are the JTH set, which was made with PBE.", "caveats": ["With this program's PAW files, the formation energies of some oxides, nitrides and fluorides lay 0.04 to 0.07 eV per atom from another program's in tests."]}, "structure": {"cell": {"a": 6.174, "b": 10.31, "c": 8.211, "beta": 96.61}, "sites": [["Cs", "4e", 0.2397, 0.2093, 0.4808], ["Cs", "4e", 0.2571, 0.5856, 0.3294], ["C", "4e", 0.2555, 0.5772, 0.7347], ["O", "4e", 0.1001, 0.6219, 0.8115], ["O", "4e", 0.2436, 0.0397, 0.1755], ["O", "4e", 0.4233, 0.6484, 0.7145]], "relaxed_in": "r²SCAN", "starting_structure": "a calculated one from the Materials Project", "before_relaxation": {"space_group": "P2_1/c", "cell": {"a": 6.166, "b": 10.399, "c": 7.989, "beta": 97.02}, "sites": [["Cs", "4e", 0.2385, 0.2163, 0.4773], ["Cs", "4e", 0.2582, 0.5834, 0.3183], ["C", "4e", 0.2542, 0.5803, 0.7367], ["O", "4e", 0.0982, 0.6262, 0.8141], ["O", "4e", 0.2415, 0.0364, 0.1774], ["O", "4e", 0.4234, 0.6504, 0.7154]]}}, "values": {"volume_Å3_per_atom": 21.63, "density_g_per_cm3": 4.17, "formation_energy_eV_per_atom": -1.875, "band_gap_eV": 3.88, "least_direct_gap_eV": 3.88, "magnetic_order": "none"}, "notes_on_the_results": {"notes": ["Relaxed Cs₂CO₃: space group P2_1/c, 24 atoms in the primitive cell, 21.63 Å³ per atom, 4.17 g/cm³", "Neighbours: Cs1 has 6 O at 2.99 to 3.47 Å [1 more O at 3.75 Å]. Cs2 has 8 O at 3.11 to 3.27 Å and 1 C at 3.33 Å [3 more C at 3.54 to 3.57 Å]. C has 3 O (1 at 1.29 and 2 at 1.30 Å) and 1 Cs at 3.33 Å. O1 has 1 C at 1.29 Å and 4 Cs at 2.99 to 3.47 Å. O2 has 1 C at 1.30 Å and 5 Cs at 3.04 to 3.13 Å. O3 has 1 C at 1.30 Å and 5 Cs at 3.11 to 3.27 Å. The shortest Cs–Cs distance is 3.93 Å.", "DFT ends in this structure both from the starting structure and from a learned potential's guess.", "Formation energy: −1.875 eV per atom, from bcc Cs (space group Im-3m), graphite (space group P6_3/mmc) and O₂ molecules.", "Magnetism: no moments survive from a start with parallel spins.", "Band gap (r²SCAN): 3.88 eV, direct, at Γ."]}, "run_times": {"this_calculation": ["The learned potential PET-MAD, first guess at the structure, which DFT may not use (24 atoms): 13 s on 4 vCPUs (Intel Xeon).", "ABINIT, r²SCAN single point, 3 runs (24 atoms): from 7.7 min (12 k-points, spin-polarised, light settings) to 9.6 min (40 k-points) on 16 vCPUs, summing to 26 min.", "The learned potential PET-OMat, finite-difference Hessian to precondition DFT's relaxation, 2 runs (24 atoms): 9 s each on 4 vCPUs (Intel Xeon).", "ABINIT, r²SCAN relaxation, 2 runs (24 atoms): 34 min (8 k-points, 5 steps) and 3.2 h (12 k-points, 25 steps) on 16 vCPUs (AMD EPYC).", "ABINIT, r²SCAN single point with band energies (24 atoms, 24 k-points, bands at 81 k-points): 13 min on 16 vCPUs (Intel Xeon).", "Together these used 71 vCPU-hours."]}}